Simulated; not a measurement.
{"step": "Al(CH3)F* → AlF* + CH3*", "face": "NiAl(100)", "about": "Part of a network of reactions for the thermal atomic layer deposition of NiAl on itself. The slab was cut from the crystal at rev-vdW-DF2's lattice (a = 2.881 Å), and is 8.6 Å thick, with its lowest 57% of atoms held and Al outermost. In rev-vdW-DF2 its surface energy is 26% above that of the lowest face that was tried, (110), at chemical potentials midway between those of the film's equilibria with its two neighbouring solids. In rev-vdW-DF2's tests of this slab with Cl, CO and an adatom, a finer k-mesh than the energies' moved an energy of adsorption by up to 0.02 eV (1.4%), a wider cell (where the site was the same) by 0.007 eV (0.4%), and more held layers by 0.03 eV (1.9%), where the percentages are of those energies' mean size.", "method": "Plane-wave PAW DFT in our DFT code. rev-vdW-DF2 made the structures and vibrations, from starts that learned potentials proposed, and r²SCAN+rVV10, optB88-vdW and RPBE are single points on those structures. optB88-vdW is close kin to rev-vdW-DF2, so their agreement shows little, and RPBE has no dispersion, so it binds large fragments too weakly. A star marks what is adsorbed. Each fragment is alone in its cell on a clean face, where a film that grows is crowded and rough. Energies are electronic, with no zero-point energy unless they say so. The slab is Al48Ni36, with its lowest 48 atoms held, in a cell of 1.00 nm² by 25 Å, with a dipole correction. Its k-mesh is 2×2 shifted for structures and 3×3 shifted for energies, which are extrapolated from a Gaussian smearing of 0.2 eV. Each energy had a search for lower electronic states. rev-vdW-DF2's also tested for a magnet, and the other methods have spin only where it found one. Wavenumbers are with the slab held still, so by the reduced mass the stretch of a bond to one of its atoms is too low, by up to about half where that atom is much the lighter. Reactants and products are each at their lowest found, and apart, from runs that aren't among those timed here. Atoms count as bonded within 1.22 times the sum of their covalent radii plus 0.1 Å, and hollows of different stacking aren't told apart.", "search": "The learned potential PET-MAD began 18 scans and 40 guesses with the bonds half made, and refined the lowest, which it also tried at 24 other places. Another learned potential climbed from 32 copies of the lowest tops. DFT tried 3 of the lowest paths, and a lower one may exist. Moves between sites and conformers are taken to be faster than the step. One calculator jumped between all these structures, which is the likely cause of any warning on its trajectory's energy.", "known_errors": ["Against 15 barriers of small molecules on Ru, Rh, Ir and NiAl, derived from measurements (three are those of functionals that match molecular beams, one of them RPBE), the mean absolute error was 0.41 eV (46% of the mean size) in rev-vdW-DF2, 0.50 (55%) in r²SCAN+rVV10, 0.35 (39%) in optB88-vdW and 0.16 (18%) in RPBE. On average rev-vdW-DF2 put the 7 from the gas 0.56 eV (77%) too low, the 5 splittings on the surface 0.29 eV (31%) too low and the 3 recombinations 0.28 eV (22%) too high. In rev-vdW-DF2, 29 differences between them of over 0.2 eV (0.87 on average) were 58% off, and 86% had the right sign. So rev-vdW-DF2 missed our pass mark (0.2 eV and 25%, with differences under 50% off and 85% right in sign). RPBE met it. Trends between faces are barely tested. No measured case had a halogen, a precursor or a large ligand, or was on Mo or a silicide.", "In all 26 whole reactions that were checked against tabulated enthalpies (of metal halides, carbonyls and RuO₄), all four methods put the way from the gaseous precursor to the film too far uphill, by a mean 1.6 to 1.9 eV a molecule (47% to 57% of the mean size). Their spread doesn't show this error, and how it's shared among the steps is unknown.", "A random 162 steps were searched again on PET-MAD alone, about three times as hard and from another seed. In rev-vdW-DF2 its top was over 0.1 eV lower (about 14% of a typical barrier) in 24, and that much higher in 11. Only 10 of the lower ones were converged saddles that lead to the products, and those were at most 0.5 eV lower.", "As a test of the program alone, VASP made r²SCAN+rVV10 single points on the same structures for 1099 steps of smaller fragments without spin. Its barriers differed from our DFT code's by a mean 0.004 eV (0.6% of their mean size), and by at most 0.03."], "outcome": "The top is a saddle that was converged on DFT's forces, with a negative curvature along its mode. DFT relaxations from its two sides gave the structures before and after it. Those could stop at 0.05 eV/Å, so either may be a shelf and no true minimum.", "top_above_the_reactants_eV": {"rev-vdW-DF2": 0.52, "r²SCAN+rVV10": 0.66, "optB88-vdW": 0.53, "RPBE": 0.59, "range": "0.14 eV, 24% of their mean size (0.14 eV without RPBE)"}, "reaction_energy_eV": {"rev-vdW-DF2": -0.33, "r²SCAN+rVV10": -0.26, "optB88-vdW": -0.34, "RPBE": -0.4, "range": "0.14 eV, 42% of their mean size (0.08 eV without RPBE)", "signs": "agree"}, "rates": {"about": "By transition-state theory, at kT/h over the highest in free energy of the top and the two sides, with no tunnelling, diffusion or count of equivalent paths. Where two fragments meet, a constant is per site, and is to be multiplied by both coverages. The adsorbate's atoms vibrate harmonically on a rigid slab, with imaginary modes and those under 50 cm⁻¹ raised to that, which understates the entropy of what is loosely bound.", "°C": [200, 300, 400], "forward": {"rev-vdW-DF2_zero_point_change_to_the_top_eV": -0.01, "rev-vdW-DF2_prefactor_over_the_top_at_300_°C_per_s": "1.8e+12", "log10_rate_constant_per_s": {"rev-vdW-DF2": [6.8, 7.8, 8.5], "r²SCAN+rVV10": [5.3, 6.5, 7.4], "optB88-vdW": [6.7, 7.7, 8.4], "RPBE": [6.1, 7.2, 7.9], "range": [1.5, 1.3, 1.1], "range_without_RPBE": [1.5, 1.3, 1.1]}}, "backward": {"rev-vdW-DF2_zero_point_change_to_the_top_eV": -0.01, "rev-vdW-DF2_prefactor_over_the_top_at_300_°C_per_s": "1.4e+12", "log10_rate_constant_per_s": {"rev-vdW-DF2": [3.2, 4.8, 5.9], "r²SCAN+rVV10": [2.4, 4.1, 5.3], "optB88-vdW": [3.0, 4.6, 5.7], "RPBE": [1.7, 3.5, 4.8], "range": [1.5, 1.3, 1.1], "range_without_RPBE": [0.8, 0.7, 0.6]}}}, "in_rev-vdW-DF2": {"apart": {"Al(CH3)F*": "Al to 4 Al; F to 1 Al", "AlF*": "Al to 4 Al", "CH3*": "C to 1 Al"}, "along_the_path": {"before": {"eV_against_the_top_on_the_structures_mesh": -0.13, "parting_Al1–C2_Å": 2.24, "bonded": "Al to 4 Al; C to 1 Al"}, "top": {"eV_against_the_top_on_the_structures_mesh": 0.0, "parting_Al1–C2_Å": 2.87, "bonded": "Al to 2 Al; C to 1 Al"}, "after": {"eV_against_the_top_on_the_structures_mesh": -0.74, "parting_Al1–C2_Å": 4.53, "bonded": "Al to 4 Al; C to 1 Al"}}, "at_the_top": {"bonds_to_the_slab_Å": {"Al1–Al(s)": [2.57, 2.59], "C2–Al(s)": [2.03]}, "own_bonds_Å": {"C2–H3": 1.1, "C2–H4": 1.11, "C2–H5": 1.1, "Al1–F6": 1.67}, "bader_charge_e": -1.06, "bader_charges_e": {"Al1": 0.58, "C2": -0.75, "H3": -0.01, "H4": -0.01, "H5": 0.01, "F6": -0.89}, "work_function_eV": {"clean": 4.22, "with_it": 4.84}, "largest_move_of_a_slab_atom_Å": 0.21, "wavenumbers_cm-1": "42i 71 83 108 154 166 195 198 439 561 625 791 1178 1376 1396 2885 2941 2994", "structure_Å": "Al1 0.00 0.00 2.07; C2 2.86 -0.17 2.21; H3 2.25 -0.88 2.79; H4 3.90 -0.53 2.36; H5 2.79 0.82 2.70; F6 0.01 -0.13 3.74; Al(s) 0.31 1.56 0.06; Al(s) -1.28 -0.98 0.04; Al(s) 2.67 -0.10 0.20"}}, "run_times": ["a search for a fragment's poses with the learned potential PET-MAD (90 atoms): 475 s on 16 vCPUs (AMD EPYC).", "a search for a step's saddles with the learned potential PET-MAD (90 atoms): 1,532 s on 16 vCPUs (AMD EPYC).", "rev-vdW-DF2 search for a saddle and its ends in our DFT code, with the learned potential PET-MAD choosing the steps (90 atoms): 782 s on 16 vCPUs (Intel Xeon).", "rev-vdW-DF2 relaxation of a slab in our DFT code (84 atoms): 53 s on 16 vCPUs (Intel Xeon).", "rev-vdW-DF2 single point on a slab in our DFT code, with a search for lower electronic states, 3 runs (84 to 90 atoms): 25 to 516 s each on 16 vCPUs (AMD EPYC, Intel Xeon).", "r²SCAN+rVV10 single point on a slab in our DFT code, with a search for lower electronic states, 2 runs (84 to 90 atoms): 139 to 214 s each on 16 vCPUs (AMD EPYC, Intel Xeon).", "optB88-vdW single point on a slab in our DFT code, with a search for lower electronic states, 2 runs (84 to 90 atoms): 37 to 119 s each on 16 vCPUs (AMD EPYC, Intel Xeon).", "RPBE single point on a slab in our DFT code, with a search for lower electronic states, 2 runs (84 to 90 atoms): 58 to 66 s each on 16 vCPUs (Intel Xeon).", "searches for saddles and their ends with a learned potential, and not DFT (90 atoms): 22 s on one shared H100.", "rev-vdW-DF2 force constants of an adsorbate by finite differences in our DFT code (90 atoms): 738 s on 16 vCPUs (Intel Xeon)."]}